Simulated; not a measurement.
{"formula": "LiGeBO4", "space_group": "I-4", "property": "Seebeck coefficient against doping and temperature", "of": {"carriers": "holes"}, "method": {"name": "Boltzmann equation at a constant relaxation time, on r²SCAN's bands with spin–orbit coupling", "program": "The DFT code and BoltzTraP2 26.3.1", "known_error": "In our only tests with gaps over 1 eV in r²SCAN, on three oxides and TiCoSb, whose gaps reach 2.2 eV, it fell short of all 14 measured coefficients, typically by a third."}, "notes": ["BoltzTraP2 interpolated the bands from 241 k-points that symmetry leaves distinct, and misses further points near the edges by about 1 meV.", "Each mass is that of one parabolic band with as many holes and the same conductivity or Seebeck coefficient.", "The values without an axis are for grains of all orientations side by side.", "While one sign of carrier conducts, the coefficient depends on how the relaxation time changes with energy, and not on its length. The second set of values has scattering in proportion to the density of states, which in doped crystals missed measurements by more, nearly always falling short, and sometimes had the wrong sign.", "Doping only moves the Fermi level in the static crystal's bands, which is crude at 10²¹ per cm³. Phonon drag and polarons are left out, and whether the crystal can be so doped or so heated isn't calculated.", "The remaining notes are on the crystal's structure and ground state.", "The gap in r²SCAN is typically 20 to 30% too narrow, by our tests."], "caution": "Some of these results are doubtful; see the notes after them.", "structure": {"cell": {"a": 4.496, "c": 6.909}, "sites": [["Li", "2a", 0, 0, 0], ["Ge", "2b", 0, 0, 0.5], ["B", "2c", 0, 0.5, 0.25], ["O", "8g", 0.1706, 0.287, 0.3679]], "relaxed_in": "r²SCAN", "starting_structure": "a measured one from the Crystallography Open Database"}, "values": {"net_doping_per_cm3": [1e+18, 1e+19, 1e+20, 1e+21], "seebeck_coefficient_microvolt_per_K": {"300 K": [829, 631, 432, 236], "600 K": [887, 689, 491, 292], "900 K": [915, 717, 518, 320]}, "seebeck_coefficient_with_scattering_by_density_of_states_microvolt_per_K": {"300 K": [784, 585, 388, 200], "600 K": [867, 669, 471, 275], "900 K": [908, 710, 512, 314]}, "seebeck_coefficient_by_axis_microvolt_per_K": {"a": {"300 K": [828, 630, 432, 234], "600 K": [884, 685, 487, 288], "900 K": [911, 713, 514, 316]}, "c": {"300 K": [832, 634, 436, 244], "600 K": [904, 706, 507, 310], "900 K": [932, 734, 535, 337]}}, "conductivity_over_relaxation_time_1e18_per_ohm_m_s": {"300 K": [0.0058, 0.058, 0.58, 5.6], "600 K": [0.0046, 0.046, 0.46, 4.5], "900 K": [0.0038, 0.038, 0.38, 3.7]}, "conductivity_over_relaxation_time_by_axis_1e18_per_ohm_m_s": {"a": {"300 K": [0.0072, 0.072, 0.72, 7.1], "600 K": [0.0056, 0.056, 0.56, 5.5], "900 K": [0.0045, 0.045, 0.45, 4.4]}, "c": {"300 K": [0.0029, 0.029, 0.29, 2.8], "600 K": [0.0026, 0.026, 0.26, 2.5], "900 K": [0.0023, 0.023, 0.23, 2.3]}}, "fermi_level_below_the_valence_band_top_eV": {"300 K": [-0.19, -0.13, -0.07, 0.0], "600 K": [-0.43, -0.31, -0.19, -0.07], "900 K": [-0.69, -0.51, -0.33, -0.14]}, "conductivity_mass_in_electron_masses": {"300 K": [4.9, 4.9, 4.9, 5.0], "600 K": [6.1, 6.1, 6.2, 6.3], "900 K": [7.4, 7.4, 7.4, 7.6]}, "seebeck_mass_in_electron_masses": {"300 K": [13, 13, 13, 13], "600 K": [11, 11, 11, 10], "900 K": [8.7, 8.7, 8.7, 8.6]}, "highest_power_factor_over_relaxation_time_1e10_W_per_m_K2_s": {"300 K": 31, "600 K": 38, "900 K": 38}, "doping_at_that_power_factor_per_cm3": {"300 K": 1e+21, "600 K": 1e+21, "900 K": 1e+21}, "seebeck_coefficient_at_that_power_factor_microvolt_per_K": {"300 K": 236, "600 K": 292, "900 K": 320}, "gap_of_these_bands_eV": 5.5}, "ground_state": {"method": "r²SCAN", "program": "dft", "energy_above_hull_meV_per_atom": 0, "magnetic_order": "none"}, "notes_on_the_results": {"notes": ["The bands have a gap of 5.50 eV, against a gap of 5.51 eV without spin–orbit coupling.", "Within 0.3 eV of their top, the valence bands have maxima at a point near k = (0.65, 0.07, 0) (4 valleys), at the zone-boundary point k = (0, 0, 1) (one valley, 0.11 eV lower) and at the zone-boundary point k = (0.5, 0.5, 0.5) (2 valleys, in one spin–orbit branch, 0.21 eV lower). Here k is in the reciprocal axes of the conventional cell. Valleys with a barrier of under 15 meV between them count as one. Where the coupling parts the spins, a valley that is named for a point may lie beside it.", "The highest power factor is sought among the dopings of 10¹⁷ to 10²¹ per cm³ that give the coefficient the carriers' own sign, and leave the Fermi level within 0.5 eV of the gap. At 300, 600 and 900 K it is still rising at one of those limits."]}, "run_times": {"this_property": ["r²SCAN+SOC single point with band energies, 2 runs (7 atoms, 5×5×5 k-mesh): 10 s (bands at 87 k-points) and 14 s (bands at 173 k-points) on 16 vCPUs (Intel Xeon).", "r²SCAN+SOC single point with band energies (7 atoms, 5×5×5 k-mesh, bands at 21 k-points): 13 s on 4 vCPUs (Intel Xeon).", "BoltzTraP2, band interpolation and Boltzmann transport (7 atoms, 12 bands, 241 irreducible k-points): 16 s on 4 vCPUs (AMD EPYC).", "BoltzTraP2, band interpolation and search for valleys (7 atoms, 12 bands, 241 irreducible k-points): 6 s on 4 vCPUs (AMD EPYC).", "Together these used 8.7 vCPU-minutes."]}}